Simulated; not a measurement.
{"formula": "MgFeB4", "space_group": "Pbam", "property": "relaxed structure and formation energy", "method": {"name": "r²SCAN", "program": "dft", "known_error": "On magnetic metals in our tests, it missed measured formation enthalpies by 0.08 eV per atom and volumes by 2% on average. Its competing phases and elements may have used any of our builds. Put on one zero, their energies agreed within 0.13 meV per atom in nine of ten, but about one magnetic run in fifty ended in another state."}, "notes": ["A learned potential took the relaxation's first steps, and DFT finished it. No distortion of lower symmetry was looked for, except any that an order of spins or orbitals brings, so the crystal may be unstable against one.", "The hull is built from a list of measured and predicted phases of these elements, in the same method. Most of those were relaxed by a learned potential and then loosely by DFT, which in a few left the potential's cell as it was.", "In our tests the cohesive energies of 22 transition metals missed by 0.4 eV per atom on average, and a compound carries its elements' errors in proportion.", "A label such as B1 counts that element's sites, in the structure's order.", "The formation energy is relative to hcp Mg, ferromagnetic bcc Fe and α-rhombohedral B.", "Our list of phases has no other structure of this formula, so none was compared.", "r²SCAN puts the magnetic metals Cr, Fe and Co too low in energy beside many of their compounds, so one that has been made can seem unstable, most of all where that element is among its competing phases. In our tests, the formation energies of CoSb, Co₂P, Zr₂Co, HfCo₂, FeGe, FeSi and Cr₃Si lay about 0.1 to 0.2 eV per atom above measured ones, but those of Pt's alloys with Cr or Fe (CrPt₃, FePt, FePt₃ and Fe₃Pt) lay about as far below.", "r²SCAN can give a metal moments that are too large, or that the real one lacks, and can choose the wrong order."], "caution": "Some of these results are doubtful; see the notes after them.", "values": {"formation_energy_eV_per_atom": -0.223, "energy_above_hull_meV_per_atom": 0, "cohesive_energy_eV_per_atom": 5.41, "band_gap_eV": 0.0, "states_at_fermi_level_per_eV_per_atom": 0.015, "unenhanced_sommerfeld_coefficient_mJ_per_K2_per_mol_of_atoms": 0.04, "density_g_per_cm3": 4.03, "volume_Å3_per_atom": 8.47, "magnetic_order": "antiferromagnetic", "kind_of_order_is_decided_in_this_method": true, "net_moment_μB_per_formula_unit": 0.0, "dimensions_of_bonding": 3, "is_polar": false, "nearest_neighbours_Å": {"B–B": 1.7, "Fe–B": 2.13, "Mg–B": 2.45}, "neighbours": {"Mg": "14 B at 2.45 to 2.63 Å", "Fe": "10 B at 2.13 to 2.19 Å and 1 Fe at 2.41 Å", "B1": "3 B (1 at 1.70, 1 at 1.74 and 1 at 1.79 Å), 2 Fe at 2.19 Å and 4 Mg (2 at 2.49 and 2 at 2.63 Å)", "B2": "3 B (2 at 1.70 and 1 at 1.72 Å), 4 Fe (2 at 2.16 and 2 at 2.17 Å) and 2 Mg at 2.45 Å", "B3": "3 B (2 at 1.70 and 1 at 1.77 Å), 2 Fe at 2.17 Å and 4 Mg at 2.56 Å", "B4": "3 B (1 at 1.74, 1 at 1.77 and 1 at 1.79 Å), 2 Fe at 2.13 Å and 4 Mg (2 at 2.55 and 2 at 2.60 Å)"}, "shortest_distances_of_other_pairs_Å": {"Mg–Fe": 2.94, "Mg–Mg": 3.17}, "lowest_mixture_of_other_formulas": [{"formula": "Mg2FeB6", "space_group": "Pbam", "share_of_atoms": 0.5, "formation_energy_eV_per_atom": -0.208, "structure_is_from": "OQMD"}, {"formula": "MgB4", "space_group": "Pnma", "share_of_atoms": 0.278, "formation_energy_eV_per_atom": -0.174, "structure_is_from": "the Materials Project"}, {"formula": "FeB", "space_group": "Cmcm", "share_of_atoms": 0.222, "formation_energy_eV_per_atom": -0.265, "structure_is_from": "the Materials Project"}], "energy_above_that_mixture_meV_per_atom": -11}, "structure": {"cell": {"a": 5.78, "b": 11.109, "c": 3.167}, "sites": [["Mg", "4g", 0.1259, 0.1506, 0], ["Fe", "4g", 0.1307, 0.4156, 0], ["B", "4h", 0.0217, 0.6944, 0.5], ["B", "4h", 0.1148, 0.5491, 0.5], ["B", "4h", 0.1348, 0.9693, 0.5], ["B", "4h", 0.2131, 0.8157, 0.5]], "relaxed_in": "r²SCAN", "before_relaxation": {"source": "a calculated one from the Open Quantum Materials Database", "space_group": "Pbam", "cell": {"a": 5.783, "b": 11.112, "c": 3.183}, "sites": [["Mg", "4g", 0.1245, 0.1511, 0], ["Fe", "4g", 0.1318, 0.4156, 0], ["B", "4h", 0.0209, 0.6948, 0.5], ["B", "4h", 0.1144, 0.5492, 0.5], ["B", "4h", 0.1344, 0.9695, 0.5], ["B", "4h", 0.2119, 0.8155, 0.5]]}}, "notes_on_the_results": {"notes": ["The states at the Fermi level are averaged over about 0.1 eV. The mesh of k-points doesn't resolve so few, so they and the Sommerfeld coefficient are only rough.", "The relaxed crystal is itself among the listed phases, one from OQMD.", "It has no gap, as the valence and conduction bands overlap, by at least 0.05 eV."]}, "run_times": {"relaxation_and_ground_state": ["The learned potential PET-OMat, first guess at the structure, which DFT may not use (24 atoms): 12 s on 4 vCPUs (AMD EPYC).", "r²SCAN single point, 2 runs (24 atoms): 11 s (180 k-points, light settings) and 22 s (40 k-points, spin-polarised) on 4 vCPUs (AMD EPYC).", "r²SCAN single point, 21 runs (spin-polarised): from 9 s (24 atoms, 162 k-points, light settings) to 37 s (48 atoms, 216 k-points) on 16 vCPUs (AMD EPYC), summing to 6.2 min.", "r²SCAN relaxation, 4 runs (spin-polarised): from 29 s (24 atoms, 180 k-points, 6 steps) to 35 s (24 atoms, 180 k-points, 9 steps) on 16 vCPUs (AMD EPYC), summing to 2.2 min.", "r²SCAN single point, 3 runs (24 atoms, spin-polarised, light settings): from 50 s (180 k-points) to 3.6 min (162 k-points) on 16 vCPUs (AMD EPYC), summing to 5.3 min.", "r²SCAN single point with band energies, 3 runs (48 atoms, 216 k-points, spin-polarised): from 48 s (bands at 8 k-points) to 88 s (bands at 141 k-points) on 16 vCPUs (AMD EPYC), summing to 3.1 min.", "Together these used 4.5 vCPU-hours."]}}